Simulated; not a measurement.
{"material": "amorphous TbYO₃ on GaN", "family": "amorphous insulators on GaN and silicon carbide", "design": {"channel": "GaN", "host": "Tb", "guest": "Y", "share": 0.5, "nitrogen": 0}, "what": "one cell of amorphous TbYO₃", "formula": "Tb19Y19O57", "method": "Quenched from the melt with the learned potential PET-MAD, which also gave the vibrations, and relaxed with its cell in r²SCAN (our DFT code). The gap with vibrations is from one snapshot, so its difference from the gap at rest is noisy. A gap is at Γ. It passes over one filled level for every 20 anions, and up to as many empty ones that are spread over fewer than ten atoms. The optical permittivity is from r²SCAN in VASP.", "check_against_measurements": {"summary": "Barriers for holes were compared with 18 photoemission values from three groups, mostly of simple oxides on GaN. A change of insulator within one group's values was 0.63 eV off, against 1.03 eV for predicting no change, but among the metal oxides alone it was hardly better than predicting no change. Barriers for electrons failed the same check (1.6 eV off, no better than no change), and oxynitrides, the interface's own dipole and the other properties are unchecked.", "properties": {"barrier for holes": {"bar": "missed, with an error in a change of 0.63 eV, where 0.5 was allowed and predicting no change gives 1.03", "least_change_taken_as_resolved": "0.65 eV"}}, "failed": {"barrier for electrons": "an error in a change of 1.63 eV, against a bar of 0.50 and 1.60 for predicting no change"}}, "known_limit": "Against 12 measured cases on GaN and SiC, ten of this method's conduction edges were within about 0.8 eV, as often high as low. MgO's was about 3 eV too low, and that of an oxide of Al and Ti 1.5 eV too high. So a change in the barrier for electrons between insulators was no better than predicting none. Where our DFT code holds a lanthanide's 4f shell in the core, it uses pslibrary's PAW files with an added f projector. That projector was set by agreement with VASP, so a repeat in VASP isn't wholly independent.", "caveats": ["The learned potential treated Tb as Y. DFT has Tb with its 4f shell in the core, so the edges leave out any 4f levels.", "By our own rule, a cell is partly crystallised if its cations' strongest Bragg peak is over half a perfect crystal's. Glassy ones have 0.15 to 0.4 of it, and some lie between.", "The hybrid's gaps of these glasses can miss those of real films by about 2 eV either way. Silica's is 9.9 eV against a measured 8.9 (Afanas'ev and Stesmans, 2000), and MgO's barriers on GaN are 2.3 eV for holes and 0.1 for electrons, against a measured 1.2 and 2.8 (Supardan and colleagues, 2019)."], "quench_ps": 14.1, "partly_crystallised": false, "density_g_cm3": 6.557, "optical_permittivity_zz": 3.919, "gap_ev": {"r2scan": 4.099, "hse06": 5.062, "dielectric_dependent_pbe0": 5.842, "dielectric_dependent_pbe0_with_vibrations": 5.594}, "cations": {"Tb": {"anions_around": 6.263, "median_bond_angstrom": 2.293}, "Y": {"anions_around": 6.053, "median_bond_angstrom": 2.276}}, "largest_force_left_ev_angstrom": 0.031, "structure_from_learned_potential": {"lattice_angstrom": [[11.218, 0.0, 0.0], [0.0, 11.218, 0.0], [0.0, 0.0, 11.218]], "sites_fractional": [["O", 0.4874, 0.422, 0.0753], ["Y", 0.6556, 0.0628, 0.4971], ["Y", 0.3347, 0.305, 0.964], ["O", 0.4668, 0.0272, 0.443], ["Tb", 0.5755, 0.4004, 0.4668], ["Tb", 0.3321, 0.9161, 0.542], ["O", 0.2243, 0.3417, 0.693], ["O", 0.9738, 0.9338, 0.3408], ["O", 0.4633, 0.7823, 0.4588], ["O", 0.6979, 0.4682, 0.6157], ["Tb", 0.5705, 0.2154, 0.1382], ["O", 0.622, 0.9176, 0.6598], ["Y", 0.7576, 0.2932, 0.6911], ["O", 0.7099, 0.572, 0.0197], ["Y", 0.386, 0.6516, 0.1254], ["Tb", 0.1292, 0.3865, 0.5274], ["Tb", 0.8211, 0.9071, 0.7311], ["O", 0.4402, 0.3722, 0.8053], ["Tb", 0.3325, 0.4007, 0.2712], ["O", 0.9721, 0.4636, 0.1565], ["Y", 0.3417, 0.6231, 0.4709], ["Tb", 0.0877, 0.7313, 0.6035], ["O", 0.4811, 0.0458, 0.202], ["O", 0.2148, 0.0319, 0.1831], ["O", 0.7061, 0.9356, 0.3417], ["O", 0.3676, 0.073, 0.6998], ["O", 0.2015, 0.0173, 0.4326], ["O", 0.996, 0.1844, 0.2749], ["Y", 0.84, 0.5433, 0.5028], ["O", 0.279, 0.2721, 0.4486], ["Tb", 0.0445, 0.8616, 0.9761], ["O", 0.0527, 0.1798, 0.6373], ["O", 0.7287, 0.1098, 0.7829], ["O", 0.4139, 0.6371, 0.9287], ["O", 0.2338, 0.5386, 0.156], ["O", 0.5755, 0.7256, 0.1574], ["O", 0.7258, 0.1038, 0.0979], ["O", 0.9265, 0.4167, 0.6669], ["Y", 0.8431, 0.0436, 0.2389], ["Y", 0.0985, 0.1684, 0.1038], ["Tb", 0.0655, 0.5762, 0.2892], ["Tb", 0.825, 0.5666, 0.7755], ["O", 0.7864, 0.8736, 0.9266], ["O", 0.9606, 0.5066, 0.8957], ["O", 0.793, 0.1738, 0.4004], ["Y", 0.5359, 0.0479, 0.8059], ["O", 0.7224, 0.348, 0.1566], ["Tb", 0.3139, 0.794, 0.8341], ["Y", 0.8414, 0.4091, 0.0169], ["O", 0.728, 0.4686, 0.3619], ["O", 0.9729, 0.6814, 0.4329], ["O", 0.4218, 0.4652, 0.5674], ["O", 0.5904, 0.2349, 0.5855], ["O", 0.8572, 0.9816, 0.5547], ["O", 0.2048, 0.4457, 0.9041], ["Y", 0.3835, 0.2601, 0.6237], ["Tb", 0.5636, 0.491, 0.8982], ["O", 0.6465, 0.6591, 0.7974], ["O", 0.3457, 0.8271, 0.1901], ["O", 0.0715, 0.7384, 0.1431], ["Tb", 0.0103, 0.0902, 0.4674], ["O", 0.7096, 0.6938, 0.4849], ["O", 0.2112, 0.4999, 0.3878], ["O", 0.2171, 0.9406, 0.9313], ["Y", 0.6367, 0.7637, 0.9696], ["Tb", 0.104, 0.5708, 0.0107], ["Y", 0.1573, 0.0578, 0.7677], ["O", 0.9713, 0.0135, 0.0826], ["Y", 0.3376, 0.1261, 0.3266], ["O", 0.4816, 0.8923, 0.9148], ["O", 0.143, 0.7096, 0.8798], ["O", 0.9451, 0.2503, 0.9589], ["Y", 0.8413, 0.0827, 0.9465], ["O", 0.1942, 0.8803, 0.6816], ["Tb", 0.629, 0.5249, 0.1981], ["O", 0.9762, 0.4335, 0.4113], ["Y", 0.1533, 0.8743, 0.2817], ["O", 0.3819, 0.7031, 0.6707], ["O", 0.8934, 0.7257, 0.6711], ["O", 0.2787, 0.2565, 0.152], ["O", 0.21, 0.7696, 0.4455], ["Y", 0.5248, 0.87, 0.2945], ["Tb", 0.8404, 0.8256, 0.438], ["Y", 0.5785, 0.7292, 0.6197], ["Tb", 0.8641, 0.3313, 0.2964], ["O", 0.9811, 0.98, 0.824], ["Tb", 0.3633, 0.9911, 0.0584], ["O", 0.7289, 0.3917, 0.8503], ["O", 0.4582, 0.5513, 0.3073], ["O", 0.179, 0.1944, 0.9122], ["O", 0.1721, 0.5648, 0.616], ["Tb", 0.0613, 0.3384, 0.8121], ["O", 0.4662, 0.1496, 0.9682], ["Y", 0.3098, 0.5165, 0.7472], ["O", 0.497, 0.2872, 0.314]]}, "structure_after_r2scan": {"lattice_angstrom": [[11.088, 0.089, 0.055], [0.089, 11.327, 0.063], [0.055, 0.063, 11.334]], "sites_fractional": [["O", 0.4873, 0.4192, 0.0744], ["Y", 0.6553, 0.0631, 0.498], ["Y", 0.3372, 0.3038, 0.9625], ["O", 0.4653, 0.0326, 0.4452], ["Tb", 0.5764, 0.3937, 0.4665], ["Tb", 0.3313, 0.9178, 0.5413], ["O", 0.225, 0.3414, 0.6899], ["O", 0.9747, 0.9338, 0.3485], ["O", 0.4645, 0.7843, 0.4602], ["O", 0.6986, 0.462, 0.6118], ["Tb", 0.5686, 0.215, 0.1385], ["O", 0.6218, 0.9201, 0.6598], ["Y", 0.7573, 0.2924, 0.6928], ["O", 0.7079, 0.571, 0.019], ["Y", 0.3831, 0.6564, 0.1302], ["Tb", 0.1261, 0.3926, 0.5263], ["Tb", 0.8217, 0.9121, 0.7364], ["O", 0.4433, 0.3722, 0.805], ["Tb", 0.33, 0.4006, 0.2703], ["O", 0.9703, 0.4657, 0.1512], ["Y", 0.3433, 0.6241, 0.4693], ["Tb", 0.089, 0.7337, 0.6032], ["O", 0.4816, 0.0444, 0.204], ["O", 0.2152, 0.0327, 0.1843], ["O", 0.7075, 0.9351, 0.3476], ["O", 0.3652, 0.0735, 0.7005], ["O", 0.2012, 0.0182, 0.431], ["O", 0.9979, 0.1813, 0.2727], ["Y", 0.8376, 0.5405, 0.4958], ["O", 0.273, 0.2717, 0.4449], ["Tb", 0.0375, 0.8591, 0.9787], ["O", 0.0521, 0.1788, 0.6421], ["O", 0.7278, 0.1097, 0.789], ["O", 0.4169, 0.6425, 0.9367], ["O", 0.2333, 0.5373, 0.1537], ["O", 0.5761, 0.7275, 0.1572], ["O", 0.7273, 0.1031, 0.1039], ["O", 0.931, 0.4185, 0.6611], ["Y", 0.8453, 0.0421, 0.2432], ["Y", 0.0991, 0.1668, 0.1016], ["Tb", 0.0631, 0.5784, 0.2836], ["Tb", 0.828, 0.5653, 0.7669], ["O", 0.7935, 0.8681, 0.9326], ["O", 0.9615, 0.5044, 0.8909], ["O", 0.7924, 0.1743, 0.3998], ["Y", 0.534, 0.0494, 0.8057], ["O", 0.7224, 0.347, 0.1531], ["Tb", 0.3144, 0.7921, 0.8354], ["Y", 0.8405, 0.4108, 0.0137], ["O", 0.726, 0.468, 0.3582], ["O", 0.9729, 0.6788, 0.4334], ["O", 0.4169, 0.4592, 0.5611], ["O", 0.5904, 0.232, 0.5891], ["O", 0.8591, 0.9878, 0.5598], ["O", 0.2069, 0.4436, 0.9], ["Y", 0.3789, 0.2535, 0.6157], ["Tb", 0.5617, 0.4938, 0.8987], ["O", 0.6475, 0.6594, 0.7968], ["O", 0.3458, 0.8293, 0.1953], ["O", 0.0739, 0.7403, 0.1454], ["Tb", 0.0105, 0.0936, 0.4694], ["O", 0.709, 0.692, 0.4885], ["O", 0.2102, 0.506, 0.3869], ["O", 0.2151, 0.9373, 0.9348], ["Y", 0.6382, 0.7608, 0.97], ["Tb", 0.1048, 0.5684, 0.0068], ["Y", 0.1568, 0.0561, 0.771], ["O", 0.972, 0.0125, 0.0863], ["Y", 0.3349, 0.1262, 0.3241], ["O", 0.4838, 0.8926, 0.9129], ["O", 0.1407, 0.7103, 0.8798], ["O", 0.9443, 0.249, 0.9617], ["Y", 0.8409, 0.0844, 0.9515], ["O", 0.1943, 0.8809, 0.6841], ["Tb", 0.6266, 0.5224, 0.1961], ["O", 0.9749, 0.4326, 0.4037], ["Y", 0.1536, 0.8762, 0.2819], ["O", 0.3833, 0.6966, 0.6715], ["O", 0.8918, 0.7346, 0.6672], ["O", 0.2802, 0.2554, 0.1503], ["O", 0.211, 0.7737, 0.4475], ["Y", 0.5276, 0.8694, 0.2952], ["Tb", 0.8423, 0.8267, 0.4512], ["Y", 0.5789, 0.7332, 0.6222], ["Tb", 0.8649, 0.3292, 0.291], ["O", 0.9794, 0.9858, 0.8289], ["Tb", 0.3652, 0.9905, 0.0583], ["O", 0.7323, 0.3949, 0.8469], ["O", 0.4534, 0.5542, 0.3031], ["O", 0.1825, 0.1934, 0.9119], ["O", 0.1721, 0.5659, 0.6142], ["Tb", 0.0621, 0.336, 0.8109], ["O", 0.4679, 0.147, 0.9687], ["Y", 0.3116, 0.5113, 0.7405], ["O", 0.4979, 0.2865, 0.3144]]}, "run_times": ["r²SCAN and HSE06 on the channel's crystal in our DFT code (4 atoms): 11 s on 16 vCPUs (Intel Xeon).", "melt, quench and vibrations of the glass with PET-MAD, 6 runs (95 atoms): 1,433 to 2,100 s each on 4 vCPUs (AMD EPYC).", "r²SCAN relaxation of the glass in our DFT code, 6 runs (95 atoms): 122 to 414 s each on 16 vCPUs (AMD EPYC, Intel Xeon).", "levels of the glass in our DFT code, once with HSE06 and twice with dielectric-dependent PBE0, 6 runs (95 atoms): 198 to 350 s each on 16 vCPUs (AMD EPYC, Intel Xeon).", "melt and quench of the insulator on the channel with PET-MAD, 10 runs (277 atoms): 621 to 1,674 s each on 16 vCPUs (AMD EPYC, Intel Xeon).", "r²SCAN relaxation of the stack in our DFT code, 10 runs (367 atoms): 305 to 1,172 s each on 16 vCPUs (AMD EPYC, Intel Xeon)."]}